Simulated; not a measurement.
{"formula": "Ba3Mg7Pt4", "space_group": "C2/m", "property": "electric field gradients and quadrupole couplings", "method": {"name": "r²SCAN", "program": "dft", "known_error": "These runs use's own PAW data, which differ from the ground state's."}, "notes": ["The gradients are for atoms at rest. Vzz is the tensor's principal value of largest size. A coupling is the size of eQVzz/h, for the isotope's tabulated quadrupole moment Q (Stone, IAEA, INDC(NDS)-0833, 2021). A site's number counts its element's sites in the structure's order.", "Spin–orbit coupling is left out, which can move the gradients at and beside Pt. In our tests it moved some heavy elements' by next to nothing, and Bi's in Bi₂Se₃ by over half."], "caution": "Some of these results are doubtful; see the notes after them.", "values": {"sites": {"Ba1": {"Vzz_1e21_V_per_m2": -3.39, "asymmetry": 0.18, "isotope": "137Ba", "quadrupole_coupling_size_MHz": 19.4, "highest_NQR_line_MHz": 9.74}, "Ba2": {"Vzz_1e21_V_per_m2": 8.22, "asymmetry": 0.01, "isotope": "137Ba", "quadrupole_coupling_size_MHz": 46.9, "highest_NQR_line_MHz": 23.5}, "Mg1": {"Vzz_1e21_V_per_m2": -2.64, "asymmetry": 0.12, "isotope": "25Mg", "quadrupole_coupling_size_MHz": 12.7, "highest_NQR_line_MHz": 3.8}, "Mg2": {"Vzz_1e21_V_per_m2": 1.56, "asymmetry": 0.5, "isotope": "25Mg", "quadrupole_coupling_size_MHz": 7.52, "highest_NQR_line_MHz": 2.16}, "Mg3": {"Vzz_1e21_V_per_m2": 0.69, "asymmetry": 0.82, "isotope": "25Mg", "quadrupole_coupling_size_MHz": 3.3, "highest_NQR_line_MHz": 0.897}, "Mg4": {"Vzz_1e21_V_per_m2": 1.47, "asymmetry": 0.54, "isotope": "25Mg", "quadrupole_coupling_size_MHz": 7.08, "highest_NQR_line_MHz": 2.02}, "Pt1": {"Vzz_1e21_V_per_m2": 15.5, "asymmetry": 0.62, "Vzz_axis": "at 68° to its shortest bond (to Mg)"}, "Pt2": {"Vzz_1e21_V_per_m2": -17.3, "asymmetry": 0.31, "Vzz_axis": "at 66° to its shortest bond (to Mg)"}}}, "structure": {"cell": {"a": 17.226, "b": 4.463, "c": 10.949, "beta": 125.82}, "sites": [["Ba", "2a", 0, 0, 0], ["Ba", "4i", 0.3026, 0, 0.2906], ["Mg", "2c", 0, 0, 0.5], ["Mg", "4i", 0.1695, 0, 0.4267], ["Mg", "4i", 0.3159, 0, 0.9916], ["Mg", "4i", 0.4901, 0, 0.7119], ["Pt", "4i", 0.1076, 0, 0.8163], ["Pt", "4i", 0.3362, 0, 0.7187]], "relaxed_in": "r²SCAN", "starting_structure": "a calculated one from the Alexandria database"}, "ground_state": {"method": "r²SCAN", "program": "dft", "energy_above_hull_meV_per_atom": 65, "magnetic_order": "none"}, "notes_on_the_results": {"notes": ["By Löwdin's projections in the DFT code, Pt1's d orbitals hold 9.41 electrons, and dxy + dx²−y² − (dxz + dyz)/2 − dz² is −0.01, with z along the axis of Vzz; Pt2's d orbitals hold 9.39 electrons, and dxy + dx²−y² − (dxz + dyz)/2 − dz² is 0.00, with z along the axis of Vzz. These counts move charge from anions to cations, so they compare only between sites with like neighbours, and to about 0.03 electron. A positive imbalance makes Vzz more positive, but uneven p orbitals, which aren't counted, often outweigh it.", "The gradient at Pt1 and Pt2 is what is left of large parts that cancel.", "At Ba1, Ba2, Mg1, Mg2, Mg3 and Mg4, a coarser mesh of k-points may change the gradient by up to a quarter, or by 0.04 × 10²¹ V/m² where it is small.", "We haven't compared a gradient at Pt1 and Pt2 with measurement, so the known error doesn't cover it.", "Where the asymmetry is near 1, Vzz's sign and axis say little."]}, "run_times": {"this_property": ["r²SCAN single point with electric field gradients (14 atoms, 576 k-points): 38 s on 16 vCPUs (Intel Xeon).", "r²SCAN single point with electric field gradients on a coarser k-mesh as a check (14 atoms, 288 k-points): 1.9 min on 4 vCPUs (Intel Xeon).", "r²SCAN single point (14 atoms, 288 k-points): 21 s on 16 vCPUs (AMD EPYC).", "Together these used 23 vCPU-minutes."]}}